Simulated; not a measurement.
{"formula": "Ga4AlSb5", "space_group": "R3m", "property": "point defect", "of": {"defect": "interstitial Sb"}, "method": {"name": "r²SCAN+rVV10 supercell at one k-point, searched from several starting structures in PBEsol, corrected for its size, and set against HSE06's band edges", "program": "VASP 6.6.1, with our DFT code for the band edges and the permittivity, and pydefect 0.10.1 for the correction", "known_error": "This sort of defect wasn't checked systematically, but donors' levels deeper than 0.1 eV were 0.4 eV from measured ones on average, and anion vacancies' 0.6 eV; formation energies were 0.5 eV off for Schottky and Frenkel pairs, nearly all in halides, and a like calculation of neutral oxygen vacancies was 0.8 eV off."}, "notes": ["Charges from +1 to −3 were calculated, in a supercell of 70 atoms whose images lie 11.4 Å apart. There, at one mean-value k-point, away from Γ, VASP relaxed 16 defect structures with PBEsol, and then, with r²SCAN+rVV10, the best at each charge that the defect held. A relaxation stops, often at its first step in the second functional, once it is predicted to gain under 4 meV more in the first or 8 meV in the second, and that gain is counted. One that runs out of steps may have up to 50 meV left. The size correction (after Kumagai and Oba) uses a static permittivity of 15.0 to 15.2 by axis.", "The remaining notes are on the crystal's structure and ground state.", "Without spin–orbit coupling, a narrow gap in r²SCAN+rVV10 of a compound of Sb, Te, Hg or Tl can be too wide as well as too narrow.", "With spin–orbit coupling a gap in r²SCAN+rVV10 is usually too narrow, so it needn't be nearer the real one than the gap without."], "caution": "Some of these results are doubtful; see the notes after them.", "structure": {"cell": {"a": 4.325, "c": 52.961}, "sites": [["Ga", "3a", 0, 0, 0], ["Ga", "3a", 0, 0, 0.2004], ["Ga", "3a", 0, 0, 0.3998], ["Ga", "3a", 0, 0, 0.6002], ["Al", "3a", 0, 0, 0.8], ["Sb", "3a", 0, 0, 0.0499], ["Sb", "3a", 0, 0, 0.2503], ["Sb", "3a", 0, 0, 0.4498], ["Sb", "3a", 0, 0, 0.6501], ["Sb", "3a", 0, 0, 0.8504]], "relaxed_in": "r²SCAN+rVV10", "starting_structure": "a guess, made by putting other elements into another crystal's structure, and relaxing or resizing it with learned potentials"}, "values": {"host_band_gap_eV": 0.96, "stable_charges": [1, 0, -1], "transition_levels": [{"charges": "+1/0", "above_valence_band_eV": 0.39, "below_conduction_band_eV": 0.57}, {"charges": "0/-1", "above_valence_band_eV": 0.45, "below_conduction_band_eV": 0.52}], "formation_energy_with_fermi_level_at_valence_band_top_eV": {"+1": 2.8, "0": 3.19, "-1": 3.64}, "formation_energy_with_fermi_level_in_mid_gap_eV": 3.16, "growth_for_these_energies": {"favours_the_defect": "most", "chemical_potentials_from_elements_at_0_K_eV": {"Sb": 0.0}, "in_equilibrium_with": ["elemental Sb"]}, "opposite_growth": {"chemical_potentials_from_elements_at_0_K_eV": {"Sb": -0.41}, "in_equilibrium_with": ["elemental Ga", "solid GaSb from the Materials Project"], "adds_to_formation_energy_eV": 0.41}, "unpaired_electrons": {"+1": 0, "0": 1, "-1": 0}, "capture_of_a_carrier": {"charge_before": 0, "captures": "electron", "zero_phonon_line_eV": 0.52, "relaxation_energy_eV": 0.31, "mean_phonon_energy_meV": null, "huang_rhys_factor": null, "classical_barrier_to_nonradiative_capture_eV": null, "emission_peak_if_radiative_eV": null, "emission_width_at_300_K_eV": null}}, "ground_state": {"method": "r²SCAN+rVV10", "program": "our DFT code", "energy_above_hull_meV_per_atom": 1, "magnetic_order": "none"}, "notes_on_the_results": {"notes": ["Aligned by the mean electrostatic potential, HSE06's valence-band top lies 0.15 eV below r²SCAN+rVV10's, and its conduction-band bottom 0.21 eV above r²SCAN+rVV10's, whose gap is 0.60 eV with the supercell's settings. These values leave out spin–orbit coupling, which narrows the ground state's gap by 0.21 eV. Unless it is said below, a deep level stays put while those edges move, so its depth changes by that edge's shift.", "At a charge of −1, it has 3 Al at 2.55 to 2.76 Å and 1 Sb at 2.83 Å, and one Sb atom has moved 1.5 Å away from it. At a charge of 0, with one unpaired electron and 47% of the atoms' spin on one Sb, it has 1 Ga at 2.53 Å, 1 Sb at 2.76 Å and 1 Al at 2.86 Å, and one Sb atom has moved 1.0 Å away from it. At a charge of +1, it has 1 Ga at 2.51 Å, 2 Sb at 2.78 to 2.88 Å and 1 Al at 3.04 Å, and one Ga atom has moved 0.9 Å away from it.", "At a charge of 0 the defect can capture an electron from the conduction-band bottom, which frees 0.52 eV. The atoms then rearrange, by 51.1 amu^½ Å in mass-weighted distance, and give 0.31 eV to phonons, so the emission peaks at 0.20 eV. An atom moves by 1.5 Å or more, so that distance is too long if a like site lies nearer. By the forces that set off that motion, the phonons' mean energy is 9 meV, and so the Huang–Rhys factor is 33. That makes the band 0.13 eV wide at half its height in the cold, and 0.30 eV at 300 K. The two states' parabolas cross 0.03 eV up, which is the classical barrier to capture without light. Any error in HSE06's gap passes into these energies. One pair of parabolas doesn't describe so long a move, so the phonons' energy, the Huang–Rhys factor and the barrier can't be trusted. By these energies so much of what the capture frees goes to phonons that it would hardly give light, so its peak and width are only for information. In our tests in GaN, this method's emission peaks were 0.15 to 0.9 eV too low.", "The charge 0 is stable by only 0.03 eV, which is within this method's error, so it may not be stable at all. Each charge's spin was chosen at a k-point that splits degenerate levels, and in PBEsol unless another came close there, so a higher one may be the true one. Only its likeliest places were calculated, so a lower one may have been missed. Only the nearest neighbours are listed, so longer bonds may be left out."]}, "run_times": {"this_property": ["Our DFT code, r²SCAN single point, 2 runs (10 atoms): 9 s (49 k-points) and 15 s (169 k-points) on 4 vCPUs (AMD EPYC).", "Our DFT code, r²SCAN single point with band energies, 3 runs (10 atoms, 100 k-points): from 14 s (bands at 7 k-points) to 27 s (bands at 55 k-points) on 4 vCPUs (AMD EPYC), summing to 57 s.", "Our DFT code, HSE06 single point with band energies (10 atoms, 64 k-points, bands at 2 k-points): 2.0 min on 16 vCPUs (AMD EPYC).", "Our DFT code, r²SCAN DFPT Γ-point phonons, permittivity and Born charges with their ground state (10 atoms, 169 k-points, further k-points of its own for the field's response): 4.4 min on 16 vCPUs (AMD EPYC).", "pydefect, finite-size charge corrections, 24 runs: 2 to 3 s each on 4 vCPUs (AMD EPYC), summing to 57 s.", "Its runs, timed or not, include those on the perfect crystal, and any on an element, but not those behind its hull of competing phases."]}}